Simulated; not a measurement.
{"formula": "Rb5US5", "space_group": "C2/m", "property": "band gap", "method": {"name": "HSE06, without phonons or spin–orbit coupling", "program": "dft", "known_error": "We have no test on such magnets, and in our tests on four magnetic dioxides of actinides HSE06 missed the measured gap by 0.3 eV on average."}, "notes": ["Whether the gap is direct is judged in the zone of the magnetic cell, which is twice as large as the crystal's primitive cell and folds its bands.", "Spin–orbit coupling, which is left out, splits a partly filled f shell, and may change this gap markedly.", "The remaining notes are on the crystal's structure and ground state.", "A partly filled 5f shell has several states in r²SCAN, and a calculation can end in one that is up to 0.1 eV per atom above the lowest, with another gap and another ranking of the magnetic orders.", "The ground state's moments on uranium are the spins alone, without the orbital moments that spin–orbit coupling brings. The real moments on uranium, and their order, may be quite different, or they may vanish.", "r²SCAN puts the filled 5f levels of uranium too high and the empty ones too low, so the real gap may be much wider than r²SCAN's.", "r²SCAN+rVV10 can choose the wrong magnetic order, or give one to a crystal that really has none."], "structure": {"cell": {"a": 15.036, "b": 5.996, "c": 8.791, "beta": 111.03}, "sites": [["Rb", "2a", 0, 0, 0], ["Rb", "4i", 0.2971, 0, 0.1976], ["Rb", "4i", 0.3309, 0, 0.6745], ["U", "2c", 0, 0, 0.5], ["S", "2d", 0, 0.5, 0.5], ["S", "4i", 0.1302, 0, 0.3734], ["S", "4i", 0.1338, 0, 0.7902]], "relaxed_in": "r²SCAN+rVV10", "starting_structure": "a calculated one from the Alexandria database"}, "values": {"band_gap_eV": 2.51, "gap_type": "indirect, but nearly direct", "least_direct_gap_eV": 2.53, "band_gap_with_spin_orbit_eV": null}, "ground_state": {"method": "r²SCAN+rVV10", "program": "dft", "energy_above_hull_meV_per_atom": 59, "band_gap_eV": 1.3, "band_gap_with_spin_orbit_eV": 1.05, "magnetic_order": "antiferromagnetic"}, "notes_on_the_results": {"notes": ["HSE06 with spin–orbit coupling isn't set up here for magnets. The change that the coupling makes in r²SCAN+rVV10 would leave a gap of 2.26 eV, but what it does to this partly filled shell there needn't hold in HSE06."]}, "run_times": {"this_property": ["HSE06 single point with band energies, 2 runs (22 atoms, 12 k-points, bands at 6 k-points, spin-polarised): 13 to 17 min each on 32 vCPUs (Intel Xeon).", "PBEsol+U single point, 2 runs (22 atoms, 8 k-points, spin-polarised): 34 to 74 s each on 4 vCPUs (Intel Xeon).", "PBEsol+U single point (22 atoms, 8 k-points, spin-polarised): 58 s on 16 vCPUs (Intel Xeon).", "PBEsol+U search for the lowest filling of the orbitals (22 atoms, 8 k-points, spin-polarised, light settings): 6.0 min on 4 vCPUs (Intel Xeon).", "Together these used 17 vCPU-hours."]}}